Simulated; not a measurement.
{"formula": "YAu2Si2", "space_group": "I4/mmm", "property": "phonon-limited electrical resistivity", "method": {"name": "Harmonic phonons and their coupling to the electrons by linear response in PBEsol, with spin–orbit coupling, and then the Boltzmann equation, whose result our own script scales to the converged plasma energy", "program": "dft", "known_error": "In our tests on 16 heavy metals it gave 0.6 to 1.3 times the measured resistivities, and typically 0.85 times."}, "notes": ["The mesh of phonons stands for a supercell 12 Å wide. The electrons' smearing of 0.4 eV, with which the phonons were calculated, can hide a weak charge-density wave. For the sums over the Fermi surface, the phonons and their coupling were interpolated onto a much denser mesh.", "The resistivity that is given without an axis is the inverse of the conductivity's mean over directions, the mean free path is a mean too, and the plasma energy a root mean square.", "In our tests on 19 superconductors, which were without spin–orbit coupling, λ in PBEsol missed the value inferred from experiment by a factor of 1.4 on average.", "It's in PBEsol since we don't run r²SCAN's linear response with spin–orbit coupling."], "caution": "Some of these results are doubtful; see the notes after them.", "values": {"resistivity_300K_microohm_cm": 19, "resistivity_by_axis_300K_microohm_cm": {"a": 20, "c": 18}, "resistivity_rise_300K_percent_per_K": 0.36, "resistivity_77K_microohm_cm": 3.5, "resistivity_of_8nm_wire_along_best_of_three_axes_300K_microohm_cm": 35, "current_weighted_mean_free_path_300K_nm": 9.5, "drude_lifetime_300K_fs": 11, "electronic_thermal_conductivity_by_wiedemann_franz_300K_W_per_m_K": 39, "plasma_energy_eV": 4.8, "plasma_energy_by_axis_eV": {"a": 4.8, "c": 4.8}, "root_mean_square_fermi_speed_1e6_m_per_s": 0.77, "states_of_both_spins_at_fermi_level_per_eV_per_atom": 0.27, "electron_phonon_coupling_lambda": 0.38, "transport_electron_phonon_coupling": 0.4, "phonon_energy_below_which_half_of_the_transport_coupling_lies_meV": 11, "phonon_energy_below_which_half_of_the_resistivity_at_77K_lies_meV": 8.6}, "structure": {"cell": {"a": 4.248, "c": 10.182}, "sites": [["Y", "2a", 0, 0, 0], ["Au", "4d", 0, 0.5, 0.25], ["Si", "4e", 0, 0, 0.3875]], "relaxed_in": "r²SCAN", "starting_structure": "a calculated one from the Materials Project"}, "ground_state": {"method": "r²SCAN", "program": "dft", "energy_above_hull_meV_per_atom": 7, "magnetic_order": "none"}, "notes_on_the_results": {"notes": ["The values aren't for the structure given, but for the one to which it relaxes again in PBEsol without spin–orbit coupling, where its volume is 2.1% smaller.", "The density of states is averaged over much less than 0.1 eV, and a mean over that range differs from it.", "In μΩ cm, the resistivity is 1207 times the transport coupling, λ_tr, over the square of the plasma energy in eV, times 0.96 for how fully 300 K excites the phonons, and times 0.96 for the rest: the current favours the states that scatter least, and the bands change within kT of the Fermi level. The rise with temperature and the value at 77 K are by Ziman's formula, which at 77 K lay 10 to 80% above the full Boltzmann equation in our tests.", "The wire is a square one along c, the best of three directions at right angles, whose walls scatter every electron diffusely. Wires in other directions may differ: in our two tests on cubic metals, they gave up to 7% more in NiAl, and about twice as much in ReO₃.", "The mean free path isn't scaled to the converged plasma energy, and its convergence with the mesh for the Fermi surface wasn't checked. With an eighth of the points on the mesh for the Fermi surface, the resistivity comes out within 1%, and the wire's differs by 1%. The full mesh's density of states is within 3% of the converged one. The phonons' own mesh wasn't refined. At q = (0.5, 0, 0.5) in the reciprocal axes of the cell that is given, where a distortion would double the primitive cell, the phonons are merely interpolated, so an instability there could be missed."]}, "run_times": {"this_property": ["PBEsol single point, 2 runs (5 atoms): 3 s (128 k-points) and 6 s (972 k-points) on 4 vCPUs (Intel Xeon 6975P-C).", "PBEsol relaxation (5 atoms, 400 k-points, 5 steps): 9 s on 4 vCPUs (Intel Xeon Platinum 8488C).", "PBEsol+SOC DFPT electron–phonon coupling with its ground state, Boltzmann resistivity and Eliashberg equations (5 atoms, 432 k-points, 16-point q-mesh, 8,192-point fine k- and q-mesh): 88 min on 60 vCPUs (Intel Xeon).", "Together these used 88 vCPU-hours."]}}